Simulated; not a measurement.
{"formula": "C10H18Al2N2O12", "space_group": "C2", "property": "effective masses", "method": {"name": "r²SCAN+rVV10 without spin–orbit coupling or phonons, as the bare bands' conductivity masses, averaged over each edge's carriers at 300 K", "program": "The DFT code and BoltzTraP2 26.3.1"}, "notes": ["A carrier's mass is the harmonic mean over directions.", "The distance to the next band is the least at one k-point, among the states within 0.1 eV of the edge.", "Values are capped at 50 mₑ. A heavier mass is only rough, and the interpolation's noise can make it far too light.", "Coordinates of k are in the reciprocal axes of the conventional cell.", "The remaining notes are on the crystal's structure and ground state.", "In a crystal of molecules, the gap in r²SCAN+rVV10 was typically 35 to 45% narrower than by G₀W₀ in our tests."], "structure": {"cell": {"a": 10.904, "b": 9.443, "c": 7.569, "beta": 112.39}, "sites": [["N", "4c", 0.1511, 0.0003, 0.2013], ["H", "4c", 0.0214, 0.0655, 0.335], ["H", "4c", 0.0581, 0.5165, 0.2024], ["H", "4c", 0.1083, 0.8214, 0.8227], ["H", "4c", 0.1102, 0.0724, 0.9232], ["H", "4c", 0.1066, 0.2044, 0.0832], ["H", "4c", 0.1537, 0.5712, 0.6213], ["H", "4c", 0.1842, 0.1279, 0.4498], ["H", "4c", 0.2092, 0.532, 0.2256], ["H", "4c", 0.1919, 0.5902, 0.8658], ["Al", "4c", 0.118, 0.7788, 0.1665], ["C", "4c", 0.0754, 0.0959, 0.0369], ["C", "4c", 0.1257, 0.0371, 0.3746], ["C", "4c", 0.1333, 0.3825, 0.7619], ["C", "4c", 0.149, 0.9092, 0.5044], ["C", "4c", 0.2046, 0.5199, 0.7596], ["O", "4c", 0.0153, 0.3858, 0.7423], ["O", "4c", 0.0631, 0.7886, 0.9038], ["O", "4c", 0.1221, 0.5801, 0.1748], ["O", "4c", 0.1465, 0.7889, 0.4287], ["O", "4c", 0.1649, 0.9259, 0.6756], ["O", "4c", 0.2012, 0.2688, 0.7848]], "relaxed_in": "r²SCAN+rVV10", "starting_structure": "a measured one from the Crystallography Open Database"}, "values": {"electron_mass_mₑ": 5.1, "electron_masses_by_direction_mₑ": {"at 14° from the normal to the bc plane": 4.4, "along b": 4.8, "at 14° from c": 6.4}, "electron_density_of_states_mass_mₑ": 6.0, "effective_density_of_conduction_states_at_300_K_per_cm3": 3.6e+20, "conduction_bottom_at": "near k = (0.53, 0, 0.3)", "distance_to_the_next_conduction_band_eV": 0.12, "hole_mass_mₑ": 9.3, "hole_masses_by_direction_mₑ": {"along a": 5.3, "along b": 8.0, "normal to the ab plane": "over 50"}, "hole_density_of_states_mass_mₑ": 14, "effective_density_of_valence_states_at_300_K_per_cm3": 1.3e+21, "valence_top_at": "zone-boundary point k = (0, 0, 0.5)", "distance_to_the_next_valence_band_eV": 0.0}, "ground_state": {"method": "r²SCAN+rVV10", "program": "dft", "energy_above_hull_meV_per_atom": 137, "magnetic_order": "none"}, "notes_on_the_results": {"notes": ["Holes, whose edge lies at the zone-boundary point k = (0, 0, 0.5): 5.29 mₑ along a, 7.99 along b and 130 normal to the ab plane, with a harmonic mean of 9.32. Their density-of-states mass, with all bands and valleys, is 14.0 mₑ. At the edge's own wavevector, the next band lies 0.01 eV lower. Among the states within 0.1 eV of the edge, that vertical distance falls to zero."], "on_the_method": {"known_error": "We have no test on crystals of molecules or on bands as narrow as its electrons' and holes', whose masses depend strongly on the functional, and whose real carriers often hop as small polarons."}}, "run_times": {"this_property": ["r²SCAN+rVV10 single point with band energies, 6 runs (44 atoms, 36 k-points): from 10 s (bands at 1 k-point) to 47 s (bands at 320 k-points) on 16 vCPUs (AMD EPYC), summing to 2.9 min.", "BoltzTraP2, band interpolation and Boltzmann transport (44 atoms, 6 bands, 349 irreducible k-points): 4 s on 4 vCPUs (Intel Xeon).", "Together these used 46 vCPU-minutes."]}}